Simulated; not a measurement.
{"formula": "BiAsSe3", "space_group": "R3m", "property": "lattice thermal conductivity", "of": {"temperature_K": 300}, "method": {"name": "harmonic phonons by finite displacements in r²SCAN+rVV10", "program": "Our DFT code for the forces and phonopy 4.13 for the interpolation, with our own scripts for the force constants and sums", "known_error": "In our tests of r²SCAN, 11 of 136 crystals with a measured structure had an imaginary mode, and in 7 crystals whose lowest mode was at 20i to 73i cm⁻¹, VASP's lay within 9 cm⁻¹ of it."}, "notes": ["Wavevectors q are in the reciprocal axes of the conventional cell.", "The vibrations are calculated without spin–orbit coupling, which can shift them with such heavy atoms.", "The remaining notes are on the crystal's structure and ground state.", "The ground state's two gaps alone don't show whether spin–orbit coupling has inverted the bands.", "Without spin–orbit coupling, the gap in r²SCAN+rVV10 of a compound of Pb, Bi or Po can be far wider than the real one, as it is in PbTe and Bi₂Te₃.", "With spin–orbit coupling a gap in r²SCAN+rVV10 is usually too narrow, unless the bands are inverted, so it needn't be nearer the real one than the gap without."], "caution": "Some of these results are doubtful; see the notes after them.", "values": {"conductivity_W_per_m_K": null}, "structure": {"cell": {"a": 3.954, "c": 28.77}, "sites": [["Bi", "3a", 0, 0, 0], ["As", "3a", 0, 0, 0.2044], ["Se", "3a", 0, 0, 0.3912], ["Se", "3a", 0, 0, 0.5966], ["Se", "3a", 0, 0, 0.8237]], "relaxed_in": "r²SCAN+rVV10", "starting_structure": "a calculated one, made by putting other elements into a structure from the Materials Project or the Crystallography Open Database and relaxing it with the learned potential PET-OMat"}, "ground_state": {"method": "r²SCAN+rVV10", "program": "our DFT code", "energy_above_hull_meV_per_atom": 53, "magnetic_order": "none"}, "notes_on_the_results": {"notes": ["No conductivity was calculated, since the Boltzmann equation needs every phonon to be real.", "There are imaginary modes at 2 of the 4 wavevectors that were calculated. The lowest calculated mode is 46i cm⁻¹ at q = (1/2, 0, 1/2). It has 72% of its kinetic energy on As and 26% on Se, and moves the atoms mostly perpendicular to c. As moves furthest. So the crystal would distort at 0 K, unless zero-point motion prevents it. Heat can make such a structure stable, which harmonic phonons can't show."]}, "run_times": {"this_property": ["Our DFT code, r²SCAN+rVV10 single point (5 atoms, 512 k-points): 20 s on 4 vCPUs (AMD EPYC).", "Our DFT code, r²SCAN+rVV10 single point, 35 runs: from 13 s (5 atoms, 512 k-points) to 39 s (10 atoms, 256 k-points) on 16 vCPUs (AMD EPYC), summing to 14 min.", "Our DFT code, r²SCAN DFPT permittivity and Born charges with their ground state (5 atoms, 392 k-points, 2,646-point k-mesh for the density and further k-points of its own for the field's response): 3.1 min on 4 vCPUs (Intel Xeon 6975P-C).", "phonopy, phonon spectrum and thermal properties from given force constants (5 atoms): 3 s on 4 vCPUs (AMD EPYC).", "phonopy, phonon density of states from given force constants (5 atoms): 2 s on 4 vCPUs (AMD EPYC).", "Together these used 3.9 vCPU-hours."]}}